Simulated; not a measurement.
{"formula": "Ba2EuReO6", "space_group": "Fm-3m", "property": "electric field gradients and quadrupole couplings", "method": {"name": "r²SCAN", "program": "dft", "known_error": "In our tests on 74 crystals, none a known magnet or with a U, 83 quadrupole couplings lay typically 10% from the measured ones, but small ones can be far off, and in four salts with nearly degenerate d orbitals Fe's Mössbauer splittings were mostly 1.6 to 3 times too large."}, "notes": ["The gradients are for atoms at rest. Vzz is the tensor's principal value of largest size. A coupling is the size of eQVzz/h, for the isotope's tabulated quadrupole moment Q (Stone, IAEA, INDC(NDS)-0833, 2021).", "Spin–orbit coupling is left out, which can move the gradients at and beside Eu and Re. In our tests it moved some heavy elements' by next to nothing, and Bi's in Bi₂Se₃ by over half.", "The gradients are those of the magnetic state, whose order, uneven filling of the orbitals or slight distortion can give a site a gradient or an asymmetry that the structure's symmetry forbids. Where it makes a site's atoms differ, the largest is given. An NQR line leaves out the hyperfine field of that order, which would split it.", "The remaining notes are on the crystal's structure and ground state.", "r²SCAN puts Eu's filled 4f levels too high, which narrows the gap of a compound of divalent Eu or closes it, and its volume can be 5% too small. It also binds trivalent Eu too weakly, by about 0.6 eV for each Eu atom beyond its usual error, in our test against measurement.", "Without a U, r²SCAN can turn an insulating oxide or halide with moments into a metal.", "The magnetic orders were compared without spin–orbit coupling, which is strong on Re, and can change which is lowest.", "r²SCAN can give a metal moments that are too large, or that the real one lacks, and can choose the wrong order."], "caution": "The crystal's structure or ground state is in some doubt; see the notes after the results.", "values": {"sites": {"Ba": {"Vzz_1e21_V_per_m2": 0.0}, "Eu": {"Vzz_1e21_V_per_m2": 0.0}, "Re": {"Vzz_1e21_V_per_m2": 0.0}, "O": {"Vzz_1e21_V_per_m2": 1.19, "asymmetry": 0.0, "Vzz_axis": "along ⟨100⟩ (towards a neighbouring Re)", "isotope": "17O", "quadrupole_coupling_size_MHz": 0.735, "highest_NQR_line_MHz": 0.221}}}, "structure": {"cell": {"a": 8.503}, "sites": [["Ba", "8c", 0.25, 0.25, 0.25], ["Eu", "4a", 0, 0, 0], ["Re", "4b", 0.5, 0.5, 0.5], ["O", "24e", 0.2724, 0, 0]], "relaxed_in": "r²SCAN", "starting_structure": "a calculated one from the Materials Project"}, "ground_state": {"method": "r²SCAN", "program": "dft", "energy_above_hull_meV_per_atom": 0, "magnetic_order": "ferromagnetic"}, "notes_on_the_results": {"notes": ["Among the atoms of O, Vzz lies along 3 different directions.", "By Löwdin's projections, O's p orbital along the axis of Vzz holds 1.61 electrons, and the two across it 1.66 each on average. These counts move charge from anions to cations, so they compare only between sites with like neighbours, and to about 0.03 electron. In our tests an imbalance of under 0.2 electron followed the gradient poorly.", "The remaining notes are on the crystal's structure and ground state.", "Its Eu has a moment of about 6 μB, which marks it as trivalent, or nearly so. The real trivalent ion has no moment in its ground state, since its orbital moment, which is left out here, cancels its spin. r²SCAN also puts its one empty majority-spin 4f level at or just above the Fermi level, which closes any real gap or makes it far too narrow.", "The Re ions lie on a symmetry axis and, by a rough count from the net moment, may have their d level partly filled. Uniform strains that split it led to no clearly lower state, but no run started from a Jahn–Teller distortion that alternates from ion to ion. So r²SCAN could have missed a gap that needs such a distortion, or an order of the orbitals or charges."]}, "run_times": {"this_property": ["r²SCAN single point with electric field gradients, 2 runs (10 atoms, spin-polarised): 26 s (11×11×11 k-mesh) and 51 s (14×14×14 k-mesh) on 16 vCPUs (AMD EPYC).", "r²SCAN single point (10 atoms, 8×8×8 k-mesh, spin-polarised): 70 s on 4 vCPUs (AMD EPYC).", "Together these used 25 vCPU-minutes."]}}